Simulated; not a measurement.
{"formula": "Ba3Dy4O9", "space_group": "R32", "property": "orbital make-up of the electronic states", "method": {"name": "r²SCAN, with Löwdin's projections of the states", "program": "our DFT code", "known_error": "In our tests on 61 crystals, our DFT code and VASP agreed within 0.05 eV on a centre and 1 point on a share nine times in ten, but another choice of orbitals often changes a share by 10 to 60% of itself, and typically moves a centre by 0.1 eV, or by 0.3 for an early metal's d and 0.7 for a metal's p."}, "notes": ["Our DFT code projects the states on free atoms' orbitals, made orthogonal by Löwdin's method, and our own script averages over energy, so counts and shares are approximate.", "A shell's centre is the mean energy of the middle 80% of its filled states, over all its element's atoms, and its marks are the means around their 10% and 90% points. Its count includes its share of the bonds, so a formally empty shell has one too.", "What a shell has below the lowest energy that is counted, as in the 2s bands of N, O and F, is left out, so its count can be short.", "Energies are from the valence-band top, and states are counted down to −12 eV, or −17 for Ba 5p. A shell may have gaps between its marks, so its centre is a mean and needn't be a level. Weight in a distant band can pull a mark far out, and the centre too.", "The shares of the highest filled and the lowest empty state are means over any states that are degenerate with them. Those within 0.3 eV can differ, since a flatter band nearby can outweigh that state.", "The rest of the states lies in shells that aren't named, such as most elements' outer s, or in no orbital, as between the atoms. At the lowest empty state it is so large that the named shells are a poor description. Most metals' empty p shells aren't projected on, so their neighbours' counts and shares take in part of that weight.", "The empty d shell of Ba is projected on for the shares, and not for the counts.", "The d shells of Ba and Dy are wide enough to take in part of the neighbours' states, so their weight in the filled states can be too high.", "These states are calculated without spin–orbit coupling, which would split Ba 5p.", "The remaining notes are on the crystal's structure and ground state.", "A measured crystal that otherwise matches it is reported with a distortion to a lower symmetry, which the calculated one lacks.", "Dy is calculated as trivalent, with its 4f electrons held in the core, so their moment and levels are left out. Its PAW file is pslibrary's, regenerated with an added f projector that was set by agreement with VASP.", "The gap in r²SCAN is usually too narrow, but the 4f levels that are left out, above all Pr's and Tb's, can really lie inside a wide gap, and make the real one narrower still."], "values": {"filled_shells": {"Ba 5p": {"electrons_per_atom": 5.9, "centre_eV": -10.96, "lower_mark_eV": -11.3, "upper_mark_eV": -10.4}, "Dy 5d": {"electrons_per_atom": 1.3, "centre_eV": -1.88, "lower_mark_eV": -3.5, "upper_mark_eV": -0.9}, "O 2p": {"electrons_per_atom": 5.1, "centre_eV": -1.24, "lower_mark_eV": -2.4, "upper_mark_eV": -0.3}}, "shares_within_0.3_eV_of_the_valence_band_top_percent": {"O 2p": 94, "Dy 5d": 2, "Ba 5d": 1, "the rest": 3}, "shares_within_0.3_eV_of_the_conduction_band_bottom_percent": {"Ba 5d": 45, "Dy 5d": 20, "O 2p": 9, "the rest": 26}, "shares_of_the_highest_filled_state_percent": {"O 2p": 96, "Dy 5d": 1, "the rest": 3}, "shares_of_the_lowest_empty_state_percent": {"Ba 5d": 18, "Dy 5d": 9, "O 2p": 6, "the rest": 68}}, "structure": {"cell": {"a": 6.094, "c": 25.412}, "sites": [["Ba", "3a", 0, 0, 0], ["Ba", "6c", 0, 0, 0.4171], ["Dy", "6c", 0, 0, 0.1565], ["Dy", "6c", 0, 0, 0.2819], ["O", "9d", 0.5647, 0, 0], ["O", "18f", 0.0138, 0.4445, 0.4439]], "relaxed_in": "r²SCAN", "starting_structure": "a measured one from the Crystallography Open Database"}, "ground_state": {"method": "r²SCAN", "program": "our DFT code", "energy_above_hull_meV_per_atom": 21, "magnetic_order_without_4f_moments": "none"}, "notes_on_the_results": {"notes": ["The highest energy at which Ba 5p holds most of the states is −10.67 eV, and the next band begins 7.80 eV above that.", "The remaining notes are on the crystal's structure and ground state.", "The crystal's relaxation began in space group R3 with 16 atoms in the primitive cell, and ended within 0.03 Å of the higher symmetry of space group R32."]}, "run_times": {"this_property": ["Our DFT code, r²SCAN single point with density of states, 2 runs (16 atoms, 5×5×5 k-mesh, 11×11×11 k-mesh for the density of states): 48 to 69 s each on 16 vCPUs (AMD EPYC).", "Of these, the runs added for the analysis of the shells (methods run: r²SCAN) used 13 vCPU-minutes.", "Of these, the runs added for the analysis of the band edges (methods run: r²SCAN) used 18 vCPU-minutes.", "A calculation may also rest on runs that weren't added for it."]}}